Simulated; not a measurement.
{"formula": "MgZnSeS", "space_group": "R3m", "property": "point defect", "of": {"defect": "Mg on Zn's site"}, "method": {"name": "r²SCAN supercell at one k-point, searched from several starting structures in PBEsol, corrected for its size, and set against HSE06's band edges", "program": "VASP 6.6.1, with our DFT code for the band edges and the permittivity, and pydefect 0.10.1 for the correction"}, "notes": ["Charges from +2 to −2 were calculated, in a supercell of 48 atoms whose images lie 10.6 Å apart. There, at one mean-value k-point, away from Γ, VASP relaxed 17 defect structures with PBEsol, and then, with r²SCAN, the best at each charge that the defect held. A relaxation stops, often at its first step in the second functional, once it is predicted to gain under 4 meV more in the first or 8 meV in the second, and that gain is counted. One that runs out of steps may have up to 50 meV left. The size correction (after Kumagai and Oba) uses a static permittivity of 7.6 to 7.9 by axis.", "An electron that might trap itself beside it wasn't sought. Only the nearest neighbours are listed, so longer bonds may be left out. HSE06 often makes so wide a gap too narrow, by a few tenths of an eV or, in the widest, by over 2 eV, so levels may lie further from one edge or both than is given, and one just inside the true gap may be missed. The edges' error also passes into the formation energies of charged states, and of those with a shallow or localised carrier.", "The remaining notes are on the crystal's structure and ground state.", "The gap in r²SCAN is typically 20 to 30% too narrow, by our tests."], "caution": "Some of these results are doubtful; see the notes after them.", "structure": {"cell": {"a": 4.011, "c": 19.619}, "sites": [["Mg", "3a", 0, 0, 0], ["Zn", "3a", 0, 0, 0.4923], ["Se", "3a", 0, 0, 0.8683], ["S", "3a", 0, 0, 0.3731]], "relaxed_in": "r²SCAN", "starting_structure": "a calculated one from the Alexandria database"}, "values": {"host_band_gap_eV": 3.02, "stable_charges": [0], "transition_levels": [], "formation_energy_with_fermi_level_at_valence_band_top_eV": {"0": 0.03}, "formation_energy_with_fermi_level_in_mid_gap_eV": 0.03, "growth_for_these_energies": {"favours_the_defect": "most", "chemical_potentials_from_elements_at_0_K_eV": {"Mg": -1.24, "Zn": 0.0}, "in_equilibrium_with": ["the phases into which the crystal would decompose, in its place", "solid ZnSe from the Materials Project", "solid MgSe from the Materials Project"]}, "opposite_growth": {"chemical_potentials_from_elements_at_0_K_eV": {"Mg": -1.39, "Zn": 0.0}, "in_equilibrium_with": ["the phases into which the crystal would decompose, in its place", "solid MgS from the Materials Project", "solid ZnS from the Materials Project"], "adds_to_formation_energy_eV": 0.15}}, "ground_state": {"method": "r²SCAN", "program": "our DFT code", "energy_above_hull_meV_per_atom": 26, "magnetic_order": "none"}, "notes_on_the_results": {"notes": ["Aligned by the mean electrostatic potential, HSE06's valence-band top lies 0.36 eV below r²SCAN's, and its conduction-band bottom 0.13 eV above r²SCAN's, whose gap is 2.53 eV with the supercell's settings. Unless it is said below, a deep level stays put while those edges move, so its depth changes by that edge's shift.", "The defect is neutral at every Fermi level, with no level in the gap.", "At a charge of 0, it has 1 S at 2.43 Å and 3 Se at 2.56 Å, where Zn had 1 S at 2.34 Å and 3 Se at 2.46 Å.", "These energies put the crystal 26 meV per atom above its competing phases of other formulas, which is within the functional's error, so it is taken as level with them, which narrows the chemical potentials' range or fixes them.", "With the Fermi level at the valence-band top, the formation energy is 1.98 eV at a charge of +2. By these runs that charge is never stable, and in a larger cell the defect may not keep it."], "on_the_method": {"known_error": "This sort of defect wasn't checked systematically, but donors' levels deeper than 0.1 eV were 0.4 eV from measured ones on average, and anion vacancies' 0.6 eV; formation energies were 0.5 eV off for Schottky and Frenkel pairs, nearly all in halides, and a like calculation of neutral oxygen vacancies was 0.8 eV off."}}, "run_times": {"this_property": ["Our DFT code, r²SCAN single point (4 atoms, 108 k-points): 4 s on 4 vCPUs (AMD EPYC).", "Our DFT code, HSE06 single point (4 atoms, 108 k-points): 11 s on 16 vCPUs (AMD EPYC).", "Our DFT code, r²SCAN single point with band energies (4 atoms, 196 k-points, bands at 4 k-points): 5 s on 4 vCPUs (AMD EPYC).", "Our DFT code, r²SCAN DFPT Γ-point phonons, permittivity and Born charges with their ground state (4 atoms, 196 k-points, further k-points of its own for the field's response): 27 s on 4 vCPUs (AMD EPYC).", "pydefect, finite-size charge corrections, 15 runs: 1 to 4 s each on 4 vCPUs (AMD EPYC), summing to 40 s.", "Its runs, timed or not, include those on the perfect crystal, and any on an element, but not those behind its hull of competing phases."]}}